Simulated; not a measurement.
{"formula": "MgTaCoIr", "space_group": "F-43m", "property": "magnetocrystalline anisotropy and orbital moments", "method": {"name": "r²SCAN with spin–orbit coupling, in the projected form, by second variation, summed by tetrahedra", "program": "dft", "known_error": "On 20 ferromagnetic metals in our tests, given their measured structures and orders, it had the measured easy direction for 16 and the anisotropy constant within a factor of two for 10, but another order can reverse its sign. r²SCAN has no unique form for spins that can tilt. On 60 random magnets with small cells, in the DFT code but with smearing, older PAW data and coarser k-meshes, the spin–orbit part in its multicollinear form, which we trust less, differed from the projected form's by a median of 21%, and had the other sign for 6. In the projected form, second variation came within 10% of self-consistent runs for 56 of the 58 of those that had both."}, "notes": ["With so heavy an element, second variation can be a third off a self-consistent result.", "The anisotropy is for 0 K, and includes the dipolar energy. We haven't tested the orbital moments against measurements.", "The remaining notes are on the crystal's structure and ground state.", "r²SCAN can give a metal moments that are too large, or that the real one lacks, and can choose the wrong order."], "structure": {"cell": {"a": 6.178}, "sites": [["Mg", "4a", 0, 0, 0], ["Ta", "4b", 0.5, 0.5, 0.5], ["Co", "4c", 0.25, 0.25, 0.25], ["Ir", "4d", 0.75, 0.75, 0.75]], "relaxed_in": "r²SCAN", "starting_structure": "a calculated one from the Alexandria database"}, "values": {"anisotropy_constant_MJ_per_m3": -2.86, "anisotropy_energy_meV_per_magnetic_atom": -1.1, "easy_plane_at_right_angles_to": "c", "direction_is_clear_of_the_k_point_error": true, "orbital_moments_μB": {"spins along c": {"Co": 0.057, "Ir": 0.027}, "spins along a": {"Co": 0.052, "Ir": 0.012}}}, "ground_state": {"method": "r²SCAN", "program": "dft", "energy_above_hull_meV_per_atom": 0, "magnetic_order": "antiferromagnetic"}, "notes_on_the_results": {"notes": ["In the calculated order, spins are opposed in 2/3 of the Co–Co pairs at 4.37 Å and in none at 6.18 Å. The real crystal's pattern can be another.", "Spin–orbit coupling is added to the collinear state by second variation. In r²SCAN the spin moments within atomic spheres are Co ±1.52, Ir ±0.09 μB.", "The spins lie in the plane at right angles to c. Along c they cost 1.05 meV per magnetic atom more, so K = −2.86 MJ/m³, to within about 0.16 from the k-points and how they are summed. The order has less symmetry than the crystal, and this is for the domain whose spins are reversed by the shortest step along [011] and kept by that along [110].", "In meV per magnetic atom, the energy along a less that along c is made of −1.09 from spin–orbit coupling in second variation with smearing, +0.05 from removing the smearing and −0.01 from the dipolar fields between the atoms (without a sample's shape). Half the change in each element's spin–orbit energy is Mg +0.00, Ta −0.73, Co +0.12, Ir −0.34. That splits what two elements cause together equally between them, and would add up to the first part if second order were exact.", "Orbital moments are means over a site's atoms, projected on orthogonalised (Löwdin) atomic orbitals, in second variation, and positive where parallel to the atom's spin.", "The dipolar part is summed over the spin density of the run without spin–orbit coupling. It leaves out each atom's field on itself, taking an atom to be all the points that lie nearest to it.", "In its projected form, r²SCAN sees the spin density only along the direction that is being tested, so a tilt of the spins away from that direction has no exchange field.", "The finest k-mesh has 3,456 points. The directions' energies are summed on it by tetrahedra, which have no smearing but converge more slowly with the k-mesh. The density, the spin and orbital moments and the elements' shares have a Gaussian smearing of 0.1 eV. The PAW data and the cutoff, of 627 eV, are the defaults of the DFT code."]}, "run_times": {"this_property": ["r²SCAN single point (8 atoms, 432 k-points, spin-polarised): 93 s on 4 vCPUs (Intel Xeon).", "NumPy and SciPy, dipolar sum over the spin density: 8 s on 4 vCPUs (Intel Xeon).", "r²SCAN single point with force-theorem magnetic anisotropy, continued from the converged state (8 atoms, 432 k-points, 3,456-point k-mesh for the non-self-consistent bands, spin-polarised): 13 min on 4 vCPUs (Intel Xeon).", "Together these used 59 vCPU-minutes."]}}